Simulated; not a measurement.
{"formula": "Bi5Ga3Cl12", "space_group": "R-3c", "property": "refractive index and optical absorption", "method": {"name": "r²SCAN+rVV10 by independent particles, moved to HSE06's gap, without excitons, local fields, phonons or spin–orbit coupling", "program": "dft", "known_error": "In our tests on 54 crystals with direct gaps over 1.2 eV, it missed the refractive index measured below the gap by 3% on average, while Abbe numbers were about a quarter too high, and absorption near the edge was often only half the measured."}, "notes": ["If p, d or f levels of Bi form a band edge, spin–orbit coupling mixes them, which can brighten a weak or forbidden transition, though not one that parity forbids.", "The onsets share the error of HSE06's gap. In our tests on 56 compounds of Tl, Pb or Bi, HSE06 without spin–orbit coupling missed the measured gap by 0.5 eV on average, and was usually too wide.", "Coordinates of k are in the reciprocal axes of the conventional cell.", "The remaining notes are on the crystal's structure and ground state.", "A measured crystal that otherwise matches it is reported with a distortion to a lower symmetry, which the calculated one lacks.", "Without spin–orbit coupling, the gap in r²SCAN+rVV10 of a compound of Pb, Bi or Po can be far wider than the real one, as it is in PbTe and Bi₂Te₃.", "With spin–orbit coupling a gap in r²SCAN+rVV10 is usually too narrow, so it needn't be nearer the real one than the gap without."], "caution": "Some of these results are doubtful; see the notes after them.", "structure": {"cell": {"a": 11.753, "c": 29.937}, "sites": [["Bi", "12c", 0, 0, 0.1714], ["Bi", "18e", 0.1606, 0, 0.25], ["Ga", "18e", 0.5256, 0, 0.25], ["Cl", "36f", 0.0046, 0.4226, 0.1902], ["Cl", "36f", 0.0559, 0.2169, 0.4095]], "relaxed_in": "r²SCAN+rVV10", "starting_structure": "a measured one from the Crystallography Open Database"}, "values": {"refractive_index_at_long_wavelengths": 2.32, "electronic_permittivity": 5.38, "refractive_index_at_589_nm": 2.62, "refractive_index_at_589_nm_by_polarisation": {"across c": 2.49, "along c": 2.85}, "birefringence_at_long_wavelengths": 0.226, "birefringence_at_589_nm": 0.355, "abbe_number": null, "onset_of_direct_absorption_at_1_per_μm_eV": 2.46, "onset_above_band_gap_eV": 0.06, "onset_of_direct_absorption_at_10_per_μm_eV": 2.5, "direct_absorption_at_589_nm_per_μm": 0, "efficiency_of_an_ideal_solar_cell_0.5_μm_thick_by_direct_absorption_percent": 12.3}, "ground_state": {"method": "r²SCAN+rVV10", "program": "dft", "energy_above_hull_meV_per_atom": 0, "magnetic_order": "none"}, "notes_on_the_results": {"notes": ["Every transition is moved up by 0.39 eV, which makes the least direct gap 2.46 eV, as in HSE06. The band gap in HSE06 is 2.40 eV, and without phonons nothing is absorbed between the two.", "The transition across r²SCAN+rVV10's least direct gap, at the zone-boundary point k = (0, 0.5, 1), is weak: its Kane energy 2|p|²/m is 0.08 eV, as a mean over polarisations (0.11 across c and 0.00 along c). Several states lie at each end, and the Kane energy is summed over those at one end. The first transition at that point whose mean Kane energy is 1 eV or more lies 0.54 eV higher. But absorption is strong just above that gap, so the transition across the least direct gap doesn't describe the edge.", "The polarisations' onsets lie close together: their spread, from where one reaches 1 per μm to where all do, is 0.01 eV.", "Up to 9 eV, the mean ε₂, smoothed by 0.1 eV, has 5 peaks, of which the lowest in energy and the most prominent are 2.7 at 2.6 eV, 7.5 at 3.1 eV, 6.3 at 3.8 eV and 12 at 5.0 eV.", "The mean index rises by 0.4607 from 656 to 486 nm, for an Abbe number of 3.5, which doesn't count, since the crystal absorbs at or near those wavelengths.", "Sunlight (AM1.5G) offers 7.5 mA/cm² above the band gap of 2.40 eV, of which a film 500 nm thick on a mirror, with no reflection at its front, absorbs 6.4 by direct transitions. With only the radiative loss of a perfect absorber with that gap, a film's efficiency would be 12.3%.", "Spin–orbit coupling, which is left out, narrows the least direct gap by 0.47 eV, and may move the onsets by as much. The absorption at 589 nm could then be much stronger. A solar cell's efficiency could be far from this one.", "The remaining notes are on the crystal's structure and ground state.", "The crystal's relaxation began in space group R3c with 40 atoms in the primitive cell, and ended within 0.03 Å of the higher symmetry of space group R-3c.", "The ground state's band edges weren't searched for again with spin–orbit coupling, so its gap with that may be too wide."]}, "run_times": {"this_property": ["HSE06 single point with band energies (40 atoms, 9 k-points, bands at 4 k-points): 2.4 min on 32 vCPUs (AMD EPYC).", "r²SCAN+rVV10 single point with independent-particle optics (40 atoms, 16 k-points, 406 bands, k·p interpolation between the k-points): 56 s on 16 vCPUs (AMD EPYC).", "r²SCAN+rVV10 single point with independent-particle optics (40 atoms, 16 k-points, 1 k-point for the optics, 74 empty bands): 69 s on 16 vCPUs (AMD EPYC).", "Together these used 1.8 vCPU-hours."]}}